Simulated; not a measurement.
{"formula": "SiO2", "space_group": "P4_12_12", "property": "Bader charges", "method": {"name": "r²SCAN, with Bader's analysis of the density", "program": "our DFT code", "known_error": "In our tests on over 100 crystals, our DFT code's and VASP's mean charges of an element differed by 0.01 e in the median, and by about 0.3 e at most, in perchlorates, where our DFT code's match a calculation with all the electrons."}, "notes": ["A Bader charge is not an oxidation state: in a salt it's usually smaller, and in an alloy it also counts how the atoms share the space.", "Our own script averages the atoms' charges, and gives any maximum of the density on a bond between two like atoms of a non-metal or metalloid to those atoms.", "The remaining notes are on the crystal's structure and ground state.", "A real form can lie above another if it is made at high pressure or temperature. DFT can also misrank two forms, as r²SCAN puts rutile above anatase, and hcp Co above bcc.", "The gap in r²SCAN is typically 20 to 30% too narrow, by our tests."], "caution": "The crystal's structure or ground state is in some doubt; see the notes after the results.", "structure": {"cell": {"a": 4.983, "c": 6.921}, "sites": [["Si", "4a", 0.1979, 0.1979, 0], ["O", "8b", 0.1085, 0.7617, 0.4311]], "relaxed_in": "r²SCAN", "starting_structure": "a calculated one from the Open Quantum Materials Database"}, "values": {"mean_charges_e": {"Si": 3.37, "O": -1.68}, "mean_basin_volumes_Å3": {"Si": 2.7, "O": 19.1}}, "ground_state": {"method": "r²SCAN", "program": "our DFT code", "energy_above_hull_meV_per_atom": 7, "magnetic_order": "none"}, "notes_on_the_results": {"notes": ["The basins leave out 5% of the cell, where the density is under 0.001 electrons per bohr³.", "The remaining notes are on the crystal's structure and ground state.", "The crystal's relaxation began in space group P2_12_12_1 with 24 atoms in the primitive cell, and ended within 0.03 Å of the higher symmetry of space group P4_12_12.", "The crystal lies 7 meV per atom above another structure of this formula, a measured one (COD 9005017) in space group P3_221."]}, "run_times": {"this_property": ["Our DFT code, r²SCAN single point with Bader charges (12 atoms, 216 k-points): 20 s on 4 vCPUs (Intel Xeon)."]}}